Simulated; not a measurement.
{"formula": "MgPdGa2", "space_group": "Cmcm", "property": "relaxed structure and formation energy", "method": {"name": "r²SCAN", "program": "dft", "known_error": "On alloys and other crystals with few anions or none in our tests, it missed measured formation enthalpies by 0.05 eV per atom and volumes by 1.5% on average. Its competing phases and elements may have used one too. Put on one zero, their energies agreed within 0.13 meV per atom in nine of ten, but about one magnetic run in fifty ended in another state."}, "notes": ["DFT took every step of the relaxation. No distortion of lower symmetry was looked for, except any that an order of spins or orbitals brings, so the crystal may be unstable against one.", "The hull is built from a list of measured and predicted phases of these elements, in the same method. Most of those were relaxed by a learned potential and then loosely by DFT, which in a few left the potential's cell as it was.", "In our tests the cohesive energies of 22 transition metals missed by 0.4 eV per atom on average, and a compound carries its elements' errors in proportion.", "The states at the Fermi level are averaged over about 0.1 eV.", "The formation energy is relative to hcp Mg, fcc Pd (ferromagnetic in r²SCAN, unlike the real metal; the moments lower that metal by about 10 meV per Pd atom) and α-Ga."], "caution": "Some of these results are doubtful; see the notes after them.", "values": {"formation_energy_eV_per_atom": -0.482, "energy_above_hull_meV_per_atom": 0, "cohesive_energy_eV_per_atom": 3.35, "band_gap_eV": 0.0, "states_at_fermi_level_per_eV_per_atom": 0.28, "unenhanced_sommerfeld_coefficient_mJ_per_K2_per_mol_of_atoms": 0.66, "density_g_per_cm3": 6.63, "volume_Å3_per_atom": 16.91, "magnetic_order": "none", "dimensions_of_bonding": 3, "is_polar": false, "nearest_neighbours_Å": {"Pd–Ga": 2.58, "Mg–Pd": 2.65}, "neighbours": {"Mg": "3 Pd (1 at 2.65 and 2 at 2.81 Å) and 10 Ga (6 at 3.04 and 4 at 3.14 Å)", "Pd": "6 Ga (4 at 2.58 and 2 at 2.59 Å) and 3 Mg (1 at 2.65 and 2 at 2.81 Å)", "Ga": "3 Pd (2 at 2.58 and 1 at 2.59 Å), 4 Ga (1 at 2.64, 1 at 2.88 and 2 at 3.00 Å) and 5 Mg (3 at 3.04 and 2 at 3.14 Å)"}, "shortest_distances_of_other_pairs_Å": {"Mg–Mg": 3.87}, "lowest_mixture_of_other_formulas": [{"formula": "Mg2Pd2Ga3", "space_group": "C2/m", "share_of_atoms": 0.603, "formation_energy_eV_per_atom": -0.54, "structure_is_from": "Alexandria"}, {"formula": "Mg3Pd2Ga7", "space_group": "C2/c", "share_of_atoms": 0.31, "formation_energy_eV_per_atom": -0.357, "structure_is_by_analogy": true}, {"formula": "Pd3Ga7", "space_group": "Im-3m", "share_of_atoms": 0.086, "formation_energy_eV_per_atom": -0.418, "structure_is_from": "the Materials Project"}], "energy_above_that_mixture_meV_per_atom": -9}, "structure": {"cell": {"a": 4.035, "b": 9.226, "c": 7.269}, "sites": [["Mg", "4c", 0, 0.0728, 0.25], ["Pd", "4c", 0, 0.7853, 0.25], ["Ga", "8f", 0, 0.3631, 0.0521]], "relaxed_in": "r²SCAN", "before_relaxation": {"source": "a guess, made by putting other elements into a known structure and scaling its cell", "space_group": "Cmcm", "cell": {"a": 3.998, "b": 9.141, "c": 7.443}, "sites": [["Mg", "4c", 0, 0.0651, 0.25], ["Pd", "4c", 0, 0.7778, 0.25], ["Ga", "8f", 0, 0.3534, 0.0537]]}}, "notes_on_the_results": {"notes": ["Started from a learned potential's guess instead, DFT relaxes the crystal into another form, which isn't clearly lower.", "Another structure of this formula, one from OQMD in space group Cmcm too, lies 5 meV per atom above the crystal, which counts as a tie, and has nearly the same volume.", "No moments survive from a start with parallel spins."]}, "run_times": {"relaxation_and_ground_state": ["The learned potential PET-MAD, first guess at the structure, which DFT may not use (8 atoms): 13 s on 4 vCPUs (Intel Xeon).", "r²SCAN single point, 8 runs (8 atoms): from 11 s (80 k-points, spin-polarised) to 21 s (800 k-points) on 4 vCPUs (AMD EPYC), summing to 1.9 min.", "r²SCAN relaxation, 4 runs (8 atoms): from 13 s (288 k-points, 7 steps) to 16 s (800 k-points, 5 steps) on 16 vCPUs (AMD EPYC), summing to 60 s.", "r²SCAN relaxation, 2 runs (8 atoms, 120 k-points): 12 s (2 steps) and 19 s (7 steps) on 4 vCPUs (AMD EPYC).", "r²SCAN single point with band energies (8 atoms, 400 k-points, bands at 286 k-points): 14 s on 16 vCPUs (AMD EPYC).", "Together these used 30 vCPU-minutes."]}}